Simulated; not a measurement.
{"material": "amorphous Hf₇₃Lu₂₇ oxide", "family": "amorphous high-κ oxides", "design": {"base": "Hf", "second": "Lu", "second_percent": 27, "third": null, "third_percent": 0, "fourth": null, "fourth_percent": 0, "nitrogen": 0}, "nominal_atomic_percent": {"Hf": 25.48, "Lu": 9.42, "O": 65.1}, "method": "One cell of this glass, which learned potentials quenched from the melt and DFT then relaxed. One cell's values scatter about the glass's. Springs kept the hot anions from pairing. So fast a quench leaves more disorder than a real glass has, and the composition may really crystallise or unmix. VASP then calculated the cells in r²SCAN+rVV10 at one k-point, without spin. A cell counts as relaxed if no force is over 0.15 eV/Å. A learned potential proposes how the ions follow a strain or a field, and directions in which it slides are pinned. That can leave one cell's modulus a fifth too high. The moduli are Voigt's averages, an upper bound. Neighbours are counted within 1.32 times the cation's usual distance to its three nearest anions, and their means are over the cations. The mean bond length averages each kind of bond's median. The formation energy is from the elements' crystals and molecules, whose runs had their own cutoff and k-meshes, with no correction. The electrons' responses are plain r²SCAN's. The spectrum is of independent electrons on a finer mesh, with the empty bands raised by HSE06's shift. Tauc's line is fitted where α is 30,000 to 200,000 per cm, and no gap is given where it ends well below the cells' lowest transitions. The index is at 633 nm, from ε∞ in a finite field, with that spectrum's dispersion.", "check_against_measurements": {"summary": "Against measurements on dense films and bulk glasses of oxides and oxynitrides, this method's mean error, and its root-mean-square error in a change, were: density 1% low and 5% (45 cases); Young's modulus 18% low and 21% (29 cases); index 1% high and 3% (34 cases); dielectric constant κ 3% low and 37% (76 cases); Tauc gap 13% low and 23% (31 cases, and 1 with no value). Over amorphous materials of all sorts, they were 1% high and 2% for 50 bond lengths, and 1% high and 13% for 53 coordination numbers. No formation energy or thermal conductivity was compared.", "properties": {"density": {"bar": "met", "least_change_taken_as_resolved": "12%"}, "Young's modulus": {"bar": "missed, with an error in a change of 21% (23% among films), against a bar of 11% and 64% for predicting no change", "least_change_taken_as_resolved": "26%"}, "refractive index": {"bar": "missed, with an error in a change of 4.1% among films, against a bar of 3.5% and 19% for predicting no change", "least_change_taken_as_resolved": "7%"}, "dielectric constant κ": {"bar": "missed, with an error in a change of 37% (45% among films), against a bar of 15% and 90% for predicting no change", "least_change_taken_as_resolved": "57%"}, "Tauc gap": {"bar": "missed, with an error in a change of 23%, against a bar of 9% and 39% for predicting no change", "least_change_taken_as_resolved": "26%"}, "mean bond length": {"bar": "missed, with an error in a change of 2.7% among films, against a bar of 2% and 22% for predicting no change", "least_change_taken_as_resolved": "4%"}, "mean coordination number": {"bar": "missed, with an error in a change of 13% (15% among films), against a bar of 10% and 69% for predicting no change", "least_change_taken_as_resolved": "17%"}}}, "atoms_in_the_cell": {"Hf": 25, "Lu": 10, "O": 65}, "density_g_per_cm3": 8.923, "youngs_modulus_gpa": 122.797, "mean_coordination": 5.943, "mean_bond_length_angstrom": 2.121, "formation_energy_ev_per_atom": -3.718, "bulk_modulus_gpa": 112.458, "shear_modulus_gpa": 46.584, "failures": [], "structure_from_the_learned_potential": {"cubic_cell_side_angstrom": 11.087, "positions_angstrom": {"Hf": [[8.303, 9.83, 7.617], [10.662, 6.989, 8.145], [4.276, 10.176, 1.035], [10.519, 0.887, 3.167], [9.99, 8.852, 3.877], [5.254, 5.04, 5.483], [1.841, 7.081, 5.432], [6.948, 7.772, 2.447], [2.301, 10.653, 4.348], [5.523, 9.941, 5.095], [0.645, 8.157, 0.624], [3.714, 2.25, 6.574], [9.443, 3.859, 8.53], [0.654, 5.043, 10.572], [10.355, 0.51, 10.61], [0.33, 3.678, 5.342], [2.568, 5.387, 7.999], [5.396, 3.99, 9.119], [7.646, 9.369, 10.792], [7.392, 0.527, 2.453], [7.373, 1.584, 9.781], [5.124, 4.626, 1.871], [0.123, 1.057, 7.005], [8.134, 3.955, 3.295], [3.767, 7.498, 2.749]], "Lu": [[5.436, 7.688, 7.778], [1.753, 2.81, 1.917], [8.038, 5.439, 0.338], [4.588, 1.786, 3.395], [10.944, 5.862, 3.014], [4.981, 10.723, 8.959], [2.631, 9.533, 7.436], [2.538, 1.762, 9.708], [8.382, 6.32, 5.738], [3.935, 7.141, 10.644]], "O": [[9.18, 5.618, 7.597], [9.349, 1.96, 9.434], [8.799, 2.038, 3.029], [9.12, 10.147, 9.643], [3.256, 3.563, 8.568], [1.997, 6.898, 3.47], [3.665, 6.288, 6.454], [7.15, 4.64, 4.896], [9.642, 11.048, 6.852], [3.749, 5.987, 1.333], [7.433, 3.596, 9.019], [2.244, 6.135, 9.837], [0.095, 9.987, 0.282], [6.968, 8.657, 8.939], [3.426, 0.737, 7.985], [4.646, 5.922, 8.898], [5.544, 8.322, 3.852], [4.697, 5.797, 3.658], [1.395, 5.213, 6.127], [5.362, 2.059, 9.772], [2.626, 8.425, 0.873], [1.399, 10.8, 6.251], [6.992, 0.332, 8.347], [7.165, 9.448, 6.032], [1.5, 3.288, 10.912], [1.386, 7.642, 7.467], [0.786, 6.067, 1.129], [5.956, 4.714, 11.051], [4.198, 3.301, 4.883], [7.459, 9.628, 1.817], [0.908, 3.984, 3.421], [3.868, 8.742, 9.149], [0.466, 10.193, 3.624], [2.334, 1.18, 3.142], [0.656, 0.857, 9.061], [6.397, 3.037, 2.639], [9.749, 4.663, 10.346], [5.285, 3.644, 7.1], [3.977, 0.554, 5.261], [3.809, 3.145, 1.858], [6.411, 6.451, 6.45], [3.336, 0.136, 10.753], [5.876, 10.249, 10.789], [10.836, 7.342, 10.055], [9.385, 8.163, 7.2], [8.162, 0.686, 0.383], [10.295, 2.947, 6.979], [9.336, 4.835, 1.955], [9.05, 10.64, 3.434], [11.042, 1.685, 4.87], [5.4, 0.518, 1.826], [0.463, 5.007, 8.491], [1.787, 2.539, 6.465], [5.161, 8.175, 1.252], [6.965, 5.683, 2.252], [6.378, 0.425, 4.189], [10.489, 7.981, 2.222], [8.349, 7.631, 3.93], [3.537, 9.729, 2.976], [11.039, 1.438, 1.291], [2.856, 8.834, 5.359], [9.743, 4.744, 4.657], [4.765, 9.61, 6.977], [7.844, 7.502, 0.453], [10.927, 7.402, 4.968]]}}, "structure_relaxed_by_dft": {"cubic_cell_side_angstrom": 11.051, "positions_angstrom": {"Hf": [[8.252, 9.854, 7.533], [10.62, 6.98, 8.114], [4.338, 10.126, 1.013], [10.481, 0.873, 3.186], [9.957, 8.841, 3.947], [5.23, 5.01, 5.471], [1.838, 7.049, 5.419], [6.971, 7.717, 2.402], [2.298, 10.625, 4.347], [5.484, 9.884, 5.034], [0.635, 8.153, 0.651], [3.705, 2.24, 6.561], [9.418, 3.857, 8.504], [0.658, 5.039, 10.546], [10.301, 0.583, 10.62], [0.338, 3.662, 5.325], [2.545, 5.382, 7.964], [5.357, 3.947, 9.103], [7.639, 9.214, 10.696], [7.396, 0.519, 2.414], [7.365, 1.536, 9.742], [5.06, 4.608, 1.902], [0.13, 1.079, 7.025], [8.091, 3.913, 3.31], [3.747, 7.488, 2.748]], "Lu": [[5.394, 7.636, 7.721], [1.728, 2.827, 1.931], [7.948, 5.276, 0.297], [4.573, 1.747, 3.378], [10.854, 5.873, 3.017], [5.0, 10.693, 8.899], [2.622, 9.508, 7.428], [2.572, 1.745, 9.705], [8.371, 6.29, 5.709], [3.951, 7.084, 10.611]], "O": [[9.093, 5.631, 7.626], [9.314, 1.928, 9.297], [8.768, 2.013, 3.094], [8.971, 10.256, 9.622], [3.249, 3.549, 8.52], [1.97, 6.913, 3.458], [3.662, 6.268, 6.422], [7.118, 4.588, 4.912], [9.626, 11.017, 6.767], [3.694, 5.982, 1.363], [7.41, 3.618, 9.115], [2.232, 6.119, 9.811], [11.021, 9.952, 0.278], [6.949, 8.607, 8.859], [3.397, 0.717, 7.953], [4.623, 5.886, 8.842], [5.562, 8.256, 3.795], [4.644, 5.77, 3.665], [1.402, 5.185, 6.126], [5.331, 2.014, 9.721], [2.619, 8.422, 0.9], [1.384, 10.77, 6.244], [6.95, 0.371, 8.203], [7.164, 9.413, 5.936], [1.505, 3.289, 10.873], [1.418, 7.582, 7.47], [0.748, 6.079, 1.128], [5.801, 4.723, 11.021], [4.153, 3.288, 4.866], [7.493, 9.574, 1.732], [0.926, 4.033, 3.43], [3.883, 8.719, 9.151], [0.461, 10.154, 3.653], [2.314, 1.179, 3.142], [0.664, 0.867, 9.068], [6.358, 3.025, 2.643], [9.74, 4.599, 10.339], [5.3, 3.606, 7.079], [3.967, 0.546, 5.258], [3.794, 3.096, 1.812], [6.383, 6.454, 6.372], [3.354, 0.097, 10.722], [5.983, 10.299, 10.722], [10.794, 7.359, 10.016], [9.376, 8.192, 7.189], [8.219, 0.931, 0.461], [10.255, 2.952, 6.942], [9.276, 4.786, 1.951], [9.01, 10.579, 3.418], [11.038, 1.677, 4.863], [5.42, 0.529, 1.781], [0.432, 4.994, 8.465], [1.774, 2.524, 6.462], [5.184, 8.149, 1.197], [6.909, 5.636, 2.246], [6.339, 0.395, 4.141], [10.484, 8.009, 2.272], [8.358, 7.566, 3.878], [3.605, 9.737, 2.986], [11.023, 1.457, 1.321], [2.861, 8.803, 5.33], [9.702, 4.715, 4.656], [4.762, 9.57, 6.935], [7.838, 7.359, 0.41], [10.874, 7.337, 5.015]]}}, "run_times": ["melt and quench on the learned potential PET-MAD-S 1.6 (with VASP's single points, to correct its pressure), 6 runs (98 to 103 atoms): 10,493 to 18,456 s each on 4 vCPUs (AMD EPYC).", "r²SCAN+rVV10 relaxation in VASP, 6 runs (98 to 103 atoms): 1,356 to 7,439 s each on 16 vCPUs (AMD EPYC, Intel Xeon).", "r²SCAN response to a field in VASP, 4 runs (98 to 103 atoms): 3,000 to 4,739 s each on 16 vCPUs (AMD EPYC).", "r²SCAN+rVV10 force constants in VASP, 4 runs (98 to 103 atoms): 895 to 1,700 s each on 16 vCPUs (AMD EPYC, Intel Xeon).", "r²SCAN+rVV10 elastic constants in VASP, 6 runs (98 to 103 atoms): 1,211 to 3,251 s each on 16 vCPUs (AMD EPYC, Intel Xeon).", "HSE06 levels in VASP, 4 runs (98 to 103 atoms): 360 to 613 s each on 16 vCPUs (AMD EPYC, Intel Xeon).", "r²SCAN optical spectrum in VASP, 4 runs (98 to 103 atoms): 762 to 1,132 s each on 16 vCPUs (AMD EPYC, Intel Xeon)."]}